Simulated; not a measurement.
{"formula": "SrO", "space_group": "Pm-3m", "property": "Raman spectrum", "method": {"name": "harmonic modes at Γ, from force constants and Born charges by perturbation theory in r²SCAN", "program": "The DFT code, with our own scripts for the modes and their symmetries", "known_error": "In our tests on 40 insulators, half of 110 measured Raman lines were met within 1.4%, and nine in ten within 7%."}, "notes": ["The remaining notes are on the crystal's structure and ground state.", "The gap in r²SCAN is typically 20 to 30% too narrow, by our tests."], "caution": "Some of these results are doubtful; see the notes after them.", "structure": {"cell": {"a": 3.103}, "sites": [["Sr", "1a", 0, 0, 0], ["O", "1b", 0.5, 0.5, 0.5]], "relaxed_in": "r²SCAN", "starting_structure": "a calculated one from the Open Quantum Materials Database"}, "values": {"lines_allowed_by_symmetry": 0, "strongest_line_cm-1": null, "strongest_line_percent_of_area": null, "strongest_line_efficiency_1e-9_per_cm_per_sr": 0, "total_efficiency_1e-9_per_cm_per_sr": 0, "lines": [], "optical_modes_by_where_symmetry_allows_them": {"infrared": "T1u"}, "mean_electronic_permittivity": 4.09}, "measured": ["Measured on SrO (Fm-3m): electronic permittivity 3.31 (square of refractive index).", "Measured on SrO (Fm-3m): electronic permittivity 3.46."], "ground_state": {"method": "r²SCAN", "program": "dft", "energy_above_hull_meV_per_atom": 381, "magnetic_order": "none"}, "notes_on_the_results": {"notes": ["There is no first-order Raman line. Weaker scattering by pairs of phonons isn't calculated.", "Its harmonic spectrum, by frozen waves, has a mode of 88i cm⁻¹ at M, so the crystal may distort at 0 K, and all of this is for the undistorted structure.", "The remaining notes are on the crystal's structure and ground state.", "The crystal lies 381 meV per atom above another structure of this formula, a measured one (COD 7200689) in space group Fm-3m."]}, "run_times": {"this_property": ["r²SCAN DFPT Γ-point phonons, permittivity and Born charges with their ground state (2 atoms, 500 k-points, further k-points of its own for the field's response): 8 s on 4 vCPUs (AMD EPYC)."]}}